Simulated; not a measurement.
{"material": "amorphous Ge₈₆Ti₁₄ oxide", "nominal_atomic_percent": {"Ge": 28.67, "O": 66.67, "Ti": 4.67}, "how_its_cells_were_made": "The learned potential PET-MAD-S 1.6 cooled 6 melts of about 100 atoms (starting temperature 3300 to 3900 K) at 73 to 87 K/ps, with its pressure corrected to DFT's, to 45% of their starting temperature, and then to 300 K in a few ps. VASP, in r²SCAN+rVV10 without spin, then relaxed each glass's atoms and volume at 0 K. Springs kept the hot anions from pairing. So fast a quench leaves more disorder than a real glass has, and the composition may really crystallise or unmix.", "cells": 6, "density": {"method": "The volume that VASP's r²SCAN+rVV10 gave after the learned potential's quench.", "known_error": "It was 4% from the measured density (root mean square) in 45 oxide glasses and dense films.", "g_per_cm3": 3.56}, "thermal_conductivity": {"method": "Calculated by the harmonic theory of Allen and Feldman, in r²SCAN+rVV10 without spin, by our plane-wave PAW DFT code. That relaxed each cell's atoms again at its volume, to 0.003 eV/Å, and found its force constants by perturbation theory, at 500 eV and Γ. They were interpolated to 4×4×4 wavevectors, with the long-ranged forces of the Born charges. A mode's diffusivity sums its couplings to the others by the heat flux, and we gave that sum's delta function a Gaussian's standard deviation of 1.1 meV, which is four spacings of the lower half of the modes. The modes have Bose–Einstein statistics, and the structure is frozen at every temperature. Anharmonicity, the long free paths of sound waves, any electrons' heat and a film's interfaces are left out.", "known_error": "It usually reads low, and it failed its check on films. For about 55 bulk oxide glasses at room temperature, it gave a median 0.8 of the measured value, and 0.65 to 1.1 for eight in ten. About a quarter of those were measured as diffusivities, which we multiplied by our own heat capacities. For 19 oxide and nitride films the median was 0.8 too, but that range was 0.5 to 1.6, and it predicted the changes between one laboratory's films no better than assuming none. In–Zn and In–Ga–Zn oxides read 0.45 to 0.75, and no oxide of Hf or Zr could be checked. Other temperatures are nearly unchecked, and the cold values can be much lower still, as Si₃N₄'s was at 100 K.", "numerical_tests": "In tests on three to fourteen oxide cells each, other k-points, a higher cutoff or HSE06 moved the value at 300 K by under 2%. Twice the atoms moved Al₂O₃'s by 2%, and SiO₂'s by −1 ± 8%. VASP's force constants, with our own sum, agreed within 3% in two cells.", "at_300_k_w_per_m_k": 0.593, "its_standard_error_over_the_cells": 0.02, "by_cell_at_300_k_w_per_m_k": {"1": 0.524, "2": 0.583, "3": 0.62, "4": 0.601, "5": 0.56, "6": 0.673}, "thermal_diffusivity_at_300_k_mm2_per_s": 0.32, "by_temperature_w_per_m_k": {"100 K": 0.365, "150 K": 0.462, "200 K": 0.522, "250 K": 0.563, "300 K": 0.593, "400 K": 0.634, "500 K": 0.659, "600 K": 0.675}}, "minimum_thermal_conductivity": {"method": "Cahill and Pohl's formula, for comparison, with the speeds of sound from Voigt's averages of VASP's r²SCAN+rVV10 elastic constants. For those a learned potential proposed how the ions follow a strain.", "known_error": "For about 75 oxides and nitrides, the value at 300 K was a median 1.0 times the measured one, and 0.7 to 1.6 for eight in ten. Such cells' Young's moduli average about a fifth under the measured ones, so the speeds are probably a tenth low.", "longitudinal_and_transverse_speeds_km_per_s": [3.83, 2.26], "at_300_k_w_per_m_k": 0.7, "at_high_temperature_w_per_m_k": 0.74}, "thermodynamics": {"method": "Our harmonic sums over the same r²SCAN+rVV10 modes of our DFT code, at constant volume.", "known_error": "They weren't checked against measurements. They leave out anharmonicity, expansion, the glass transition and the configurational entropy.", "heat_capacity_j_per_g_k": {"100 K": 0.229, "150 K": 0.329, "200 K": 0.408, "250 K": 0.47, "300 K": 0.52, "400 K": 0.589, "500 K": 0.633, "600 K": 0.661}, "vibrational_entropy_at_300_k_j_per_k_and_mole_of_atoms": 19.4, "zero_point_energy_mev_per_atom": 78.6}, "vibrations": {"method": "Our sums over the same harmonic r²SCAN+rVV10 modes and Allen–Feldman diffusivities of our DFT code, with the cells pooled. A participation ratio is 1 where all atoms share a mode's energy equally.", "known_error": "They weren't checked against measurements. In four cells of various glasses, VASP's wavenumbers agreed within about 5 cm⁻¹ (root mean square). So small a cell describes the lowest band poorly, and overstates a localised mode's participation ratio.", "columns": ["per cent of the modes", "their mean diffusivity in mm²/s", "per cent of the conductivity at 300 K", "their mean participation ratio at Γ", "per cent of the infrared intensity at Γ, by the Born charges of every cell"], "by_wavenumber_per_cm": {"0 to 100": [10.6, 0.609, 28.5, 0.44, 0.2], "100 to 200": [17.1, 0.429, 31.2, 0.46, 1.8], "200 to 300": [18.0, 0.329, 23.4, 0.45, 8.8], "300 to 400": [10.4, 0.186, 7.0, 0.36, 4.9], "400 to 500": [5.7, 0.085, 1.5, 0.18, 4.2], "500 to 600": [11.2, 0.107, 3.1, 0.22, 9.7], "600 to 700": [5.3, 0.094, 1.1, 0.13, 9.6], "700 to 800": [4.7, 0.109, 0.8, 0.09, 21.9], "800 to 900": [8.5, 0.184, 2.0, 0.19, 29.9], "900 to 1000": [7.5, 0.17, 1.3, 0.15, 8.0], "1000 to 1100": [1.0, 0.053, 0.0, 0.04, 1.0]}}, "dielectric_response": {"method": "Perturbation theory in r²SCAN+rVV10 by our DFT code, on a shifted 2×2×2 mesh, with the ions' part from the harmonic modes at Γ. One soft mode can dominate that part in a cell, so these are medians over every cell.", "known_error": "These weren't themselves checked against measurements. In 356 oxide cells both constants were a median 2% above those of a method in VASP, whose static constant erred by about 25% against measured oxides. That one was 1.6 to 1.8 times too high for five of nine films with much La or Zr, and only 0.4 to 0.6 of the four highest measured constants, those of Nb₂O₅, SrTa₂O₆, LaLuO₃ and a bismuth borate.", "electronic_dielectric_constant": 2.8, "static_dielectric_constant": 6.3, "mean_born_charges_e": {"Ge": 3.39, "O": -1.74, "Ti": 4.07}}, "run_times": ["r²SCAN+rVV10 relaxation, perturbation theory with a field and Allen–Feldman sums in our DFT code, 6 runs (99 to 102 atoms): 626 to 802 s each on 16 vCPUs (AMD EPYC)."]}